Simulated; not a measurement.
{"formula": "Li4Be3(PO4)3Br", "space_group": "P-43n", "property": "elastic stiffness", "method": {"name": "r²SCAN, from the stresses under strains of about 1% with the atoms relaxed, at 0 K", "program": "dft", "known_error": "In our tests of r²SCAN on semiconductors and insulators without moments, the bulk modulus was typically 6% from the measured one (167 crystals), and the shear modulus 4%, mostly too high (57)."}, "notes": ["The constants are the independent ones, in Voigt's notation.", "The first three moduli are a polycrystal's, as Hill's means of Reuss's and Voigt's bounds, and they give the sound speeds and the Debye temperature. The hydrostatic bulk modulus is a single crystal's, in the limit of zero pressure. The minimum conductivity is Cahill's estimate of what vibrations alone would carry in the same solid fully disordered, at high temperature, and isn't the crystal's.", "An elastically stable crystal can still have unstable vibrations.", "The remaining notes are on the crystal's structure and ground state.", "The gap in r²SCAN is typically 20 to 30% too narrow, by our tests."], "values": {"bulk_modulus_GPa": 73.3, "shear_modulus_GPa": 46.7, "young_modulus_GPa": 116, "poisson_ratio": 0.24, "elastically_stable": true, "elastic_constants_GPa": {"C11": 123, "C12": 48.4, "C44": 54.2}, "density_g_per_cm3": 2.65, "hydrostatic_bulk_modulus_GPa": 73.3, "bulk_modulus_bounds_GPa": [73.3, 73.3], "shear_modulus_bounds_GPa": [45.9, 47.5], "universal_anisotropy_index": 0.17, "bulk_over_shear_modulus": 1.57, "young_moduli_along_x_y_z_GPa": [95.8, 95.8, 95.8], "linear_compressibilities_along_x_y_z_per_TPa": [4.55, 4.55, 4.55], "longitudinal_sound_speed_km_per_s": 7.15, "transverse_sound_speed_km_per_s": 4.2, "mean_sound_speed_km_per_s": 4.65, "debye_temperature_K": 615, "minimum_lattice_thermal_conductivity_W_per_m_K": 1.7}, "structure": {"cell": {"a": 8.07}, "sites": [["Li", "8e", 0.1828, 0.1828, 0.1828], ["Be", "6c", 0.25, 0.5, 0], ["P", "6d", 0.25, 0, 0.5], ["O", "24i", 0.0814, 0.3639, 0.6444], ["Br", "2a", 0, 0, 0]], "relaxed_in": "r²SCAN", "starting_structure": "a calculated one from the Materials Project"}, "ground_state": {"method": "r²SCAN", "program": "dft", "energy_above_hull_meV_per_atom": 0, "magnetic_order": "none"}, "run_times": {"this_property": ["r²SCAN relaxation in a fixed cell for the elastic constants, 3 runs (46 atoms, 54 k-points): from 23 s (4 steps) to 67 s (6 steps) on 16 vCPUs (AMD EPYC), summing to 2.5 min."]}}